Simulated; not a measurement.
{"formula": "Ba3Pd4Ag2", "space_group": "C2/m", "property": "relaxed structure and formation energy", "method": {"name": "r²SCAN", "program": "dft", "known_error": "On alloys and other crystals with few anions or none in our tests, it missed measured formation enthalpies by 0.05 eV per atom and volumes by 1.5% on average. Its competing phases and elements may have used any of our builds. Put on one zero, their energies agreed within 0.13 meV per atom in nine of ten, but about one magnetic run in fifty ended in another state."}, "notes": ["A learned potential took the relaxation's first steps, and DFT finished it. No distortion of lower symmetry was looked for, except any that an order of spins or orbitals brings, so the crystal may be unstable against one.", "The hull is built from a list of measured and predicted phases of these elements, in the same method. Most of those were relaxed by a learned potential and then loosely by DFT, which in a few left the potential's cell as it was.", "In our tests the cohesive energies of 22 transition metals missed by 0.4 eV per atom on average, and a compound carries its elements' errors in proportion.", "The states at the Fermi level are averaged over about 0.1 eV.", "A label such as Ba1 counts that element's sites, in the structure's order.", "The formation energy is relative to bcc Ba, fcc Pd (ferromagnetic in r²SCAN, unlike the real metal; the moments lower that metal by about 10 meV per Pd atom) and fcc Ag.", "Our list of phases has no other structure of this formula, so none was compared."], "values": {"formation_energy_eV_per_atom": -0.477, "energy_above_hull_meV_per_atom": 52, "cohesive_energy_eV_per_atom": 3.62, "band_gap_eV": 0.0, "states_at_fermi_level_per_eV_per_atom": 0.44, "unenhanced_sommerfeld_coefficient_mJ_per_K2_per_mol_of_atoms": 1.04, "density_g_per_cm3": 7.51, "volume_Å3_per_atom": 25.89, "magnetic_order": "none", "dimensions_of_bonding": 3, "is_polar": false, "nearest_neighbours_Å": {"Pd–Ag": 2.72, "Ba–Pd": 3.01}, "neighbours": {"Ba1": "8 Pd (2 at 3.01, 2 at 3.58 and 4 at 3.62 Å, the nearest two 180° apart) and 6 Ag (2 at 3.79 and 4 at 3.85 Å)", "Ba2": "6 Pd at 3.18 to 3.38 Å, 4 Ag (1 at 3.41, 1 at 3.55 and 2 at 3.66 Å) and 3 Ba (1 at 3.78 and 2 at 4.03 Å)", "Pd1": "2 Ag at 2.81 Å, 2 Pd at 2.81 and 2.87 Å and 6 Ba at 3.25 to 3.58 Å", "Pd2": "3 Ag (2 at 2.72 and 1 at 2.77 Å), 3 Pd (2 at 2.83 and 1 at 2.87 Å) and 4 Ba (1 at 3.01, 1 at 3.18 and 2 at 3.62 Å)", "Ag": "5 Pd (2 at 2.72, 1 at 2.77 and 2 at 2.81 Å) and 7 Ba at 3.41 to 3.85 Å [distorted icosahedron]"}, "lowest_mixture_of_other_formulas": [{"formula": "BaPd2", "space_group": "Fd-3m", "share_of_atoms": 0.667, "formation_energy_eV_per_atom": -0.648, "structure_is_from": "the Materials Project"}, {"formula": "BaAg2", "space_group": "P6/mmm", "share_of_atoms": 0.333, "formation_energy_eV_per_atom": -0.291, "structure_is_from": "the Materials Project"}], "energy_above_that_mixture_meV_per_atom": 52}, "structure": {"cell": {"a": 11.068, "b": 4.727, "c": 9.028, "beta": 99.43}, "sites": [["Ba", "2a", 0, 0, 0], ["Ba", "4i", 0.3764, 0, 0.6215], ["Pd", "4i", 0.0848, 0, 0.6345], ["Pd", "4i", 0.251, 0, 0.9137], ["Ag", "4i", 0.3214, 0, 0.2225]], "relaxed_in": "r²SCAN", "before_relaxation": {"source": "a calculated one from the Alexandria database", "space_group": "C2/m", "cell": {"a": 11.239, "b": 4.78, "c": 9.118, "beta": 99.74}, "sites": [["Ba", "2a", 0, 0, 0], ["Ba", "4i", 0.3767, 0, 0.6208], ["Pd", "4i", 0.0852, 0, 0.6348], ["Pd", "4i", 0.253, 0, 0.9137], ["Ag", "4i", 0.3208, 0, 0.2237]]}}, "notes_on_the_results": {"notes": ["The BaAg₂ in the mixture lies 7 meV per atom below a measured form, which is in space group Imma (COD 2009180).", "No lower state came from starting with parallel spins."]}, "run_times": {"relaxation_and_ground_state": ["The learned potential PET-MAD, first guess at the structure, which DFT may not use (9 atoms): 9 s on 4 vCPUs (Intel Xeon).", "r²SCAN single point, 2 runs (9 atoms): 18 s (50 k-points, spin-polarised) and 23 s (160 k-points, light settings) on 4 vCPUs (Intel Xeon).", "r²SCAN single point, 3 runs (9 atoms): from 12 s (160 k-points, spin-polarised, light settings) to 25 s (432 k-points) on 16 vCPUs (Intel Xeon), summing to 51 s.", "r²SCAN relaxation (9 atoms, 192 k-points, 6 steps): 11 s on 16 vCPUs (Intel Xeon).", "r²SCAN single point with band energies (9 atoms, 200 k-points, bands at 264 k-points): 32 s on 16 vCPUs (Intel Xeon).", "Together these used 28 vCPU-minutes."]}}